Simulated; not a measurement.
{"formula": "Mg3Ga2", "space_group": "R-3c", "property": "relaxed structure and formation energy", "method": {"name": "r²SCAN", "program": "dft", "known_error": "On alloys and other crystals with few anions or none in our tests, it missed measured formation enthalpies by 0.05 eV per atom and volumes by 1.5% on average. Its competing phases and elements may have used any of our builds. Put on one zero, their energies agreed within 0.13 meV per atom in nine of ten, but about one magnetic run in fifty ended in another state."}, "notes": ["A learned potential took the relaxation's first steps, and DFT finished it. No distortion of lower symmetry was looked for, except any that an order of spins or orbitals brings, so the crystal may be unstable against one.", "The hull is built from a list of measured and predicted phases of these elements, in the same method. Most of those were relaxed by a learned potential and then loosely by DFT, which in a few left the potential's cell as it was.", "The states at the Fermi level are averaged over about 0.1 eV.", "The formation energy is relative to hcp Mg and α-Ga."], "structure": {"cell": {"a": 7.896, "c": 11.213}, "sites": [["Mg", "18e", 0.3094, 0, 0.25], ["Ga", "12c", 0, 0, 0.1195]], "relaxed_in": "r²SCAN", "before_relaxation": {"source": "a calculated one from the Alexandria database", "space_group": "R-3c", "cell": {"a": 7.965, "c": 11.393}, "sites": [["Mg", "18e", 0.3089, 0, 0.25], ["Ga", "12c", 0, 0, 0.1191]]}}, "values": {"formation_energy_eV_per_atom": -0.077, "energy_above_hull_meV_per_atom": 85, "cohesive_energy_eV_per_atom": 2.24, "band_gap_eV": 0.0, "states_at_fermi_level_per_eV_per_atom": 0.35, "unenhanced_sommerfeld_coefficient_mJ_per_K2_per_mol_of_atoms": 0.82, "density_g_per_cm3": 3.49, "volume_Å3_per_atom": 20.18, "magnetic_order": "none", "dimensions_of_bonding": 3, "is_polar": false, "nearest_neighbours_Å": {"Ga–Ga": 2.68, "Mg–Ga": 2.76}, "neighbours": {"Mg": "4 Ga (2 at 2.76 and 2 at 2.85 Å) and 6 Mg (2 at 3.09 and 4 at 3.31 Å)", "Ga": "2 Ga at 2.68 and 2.93 Å and 6 Mg (3 at 2.76 and 3 at 2.85 Å)"}, "lowest_mixture_of_other_formulas": [{"formula": "Mg2Ga", "space_group": "P-62c", "share_of_atoms": 0.6, "formation_energy_eV_per_atom": -0.154, "structure_is_from": "the Materials Project"}, {"formula": "MgGa", "space_group": "Cmcm", "share_of_atoms": 0.4, "formation_energy_eV_per_atom": -0.173, "structure_is_by_analogy": true}], "energy_above_that_mixture_meV_per_atom": 85}, "notes_on_the_results": {"notes": ["Another structure of this formula, one from Alexandria in space group P4/mbm, lies 44 meV per atom below the crystal. That structure has a formation energy of −0.121 eV per atom and 20.1 Å³ per atom, and is listed with 10 atoms in its primitive cell. On its own mesh of k-points, that structure's gap is zero in r²SCAN.", "No moments survive from a start with parallel spins."]}, "run_times": {"relaxation_and_ground_state": ["The learned potential PET-MAD, first guess at the structure, which DFT may not use (10 atoms): 10 s on 4 vCPUs (AMD EPYC).", "r²SCAN single point, 4 runs (10 atoms): from 5 s (175 k-points, light settings) to 16 s (175 k-points, spin-polarised, light settings) on 4 vCPUs (Intel Xeon), summing to 46 s.", "r²SCAN relaxation, 2 runs (10 atoms): 11 s (500 k-points, 5 steps) and 13 s (200 k-points, 11 steps) on 16 vCPUs (Intel Xeon).", "r²SCAN single point with band energies (10 atoms, 256 k-points, bands at 162 k-points): 11 s on 16 vCPUs (Intel Xeon).", "Together these used 13 vCPU-minutes."]}}